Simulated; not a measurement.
{"material": "A free film of tetragonal (P4₂/nmc) ZrO2 with (101) faces, 6 layers of cations thick, at its crystal's own lattice, bare, doped with 1 × (2 In for Zr and 1 O vacancy) in the cell", "series": ["A free film of tetragonal (P4₂/nmc) ZrO2 with (101) faces, 6 layers of cations thick, at its crystal's own lattice, bare, doped with 1 × (a dopant's neutral group) in the cell. What changes is the dopant.", "A free film of a compound in the phase tetragonal (P4₂/nmc) with (101) faces, 6 layers of cations thick, at its crystal's own lattice, bare, doped with 1 × (2 In for the host's cation and 1 O vacancy) in the cell. What changes is the compound.", "A free film of ZrO2, 6 layers of cations thick, with 4 in each, at its crystal's own lattice, doped with 1 × (2 In for Zr and 1 O vacancy) in the cell. What changes is the phase and its face."], "method": "Plane-wave PAW DFT in VASP 6.6.1, with static nuclei and a 600 eV cutoff, on a neutral periodic film of Zr22In2O47 with 14 Å of vacuum and a dipole correction. It was cut from the crystal's r²SCAN+rVV10 structure (indexed on a cell of 3.595, 3.595 and 5.204 Å at 90.0°, 90.0° and 90.0°), with a face of 7.189 × 7.275 Å at 60.4°. Energies are on a 1×2 k-mesh that is shifted off Γ. Levels are on a 2×2 one with Γ, which can miss a band's edge, and so are HSE06's energies, as differences from r²SCAN+rVV10's. One-shot HSE06 is HSE06's energy and levels on r²SCAN+rVV10's orbitals, without self-consistency. There is no vibrational energy, substrate or electrode. The cell has 24 cation sites, 4 in each layer, so the dopants aren't dilute. At each depth the learned potential PET-MAD, with an electrostatic term of ours, searched their sites and surroundings, from the undoped film's r²SCAN+rVV10 structure. The dopants stay in the named layers of cations, or for an anion beside them, and anything that only balances their charge may lie about a layer further. The middle is only 2 layers under a face's, so it isn't the bulk. It is both central layers, which dopants may share, so the sign of the vacuum's step there can depend on which the search took. r²SCAN+rVV10 relaxed the lowest few, with every atom free and steps from PET-MAD, and the other functionals' values are single points on the lowest that keeps the phase, or failing that the lowest. For the solution energy the undoped film takes up 2 cations of bixbyite In2O3 and gives off 2 cations of monoclinic ZrO2. By our own mark, a doped film keeps its phase if the bonds of the half of its cations that lie furthest from the dopants are, as vectors, within 0.16 Å of the undoped film's on average.", "known_errors": ["r²SCAN+rVV10's segregation energies, against 4 estimated from annealed surfaces (Y in ZrO2 and Al2O3, Ca in MgO and Mg in Al2O3): 143% off on average (our mark is 50%), and 3 are too large in size; 4 of 4 have the right sign. This missed our marks. Their trends across dopants, and the solution energies, are unchecked.", "The crystals' ionisation energies in HSE06, one-shot or self-consistent, against 9 from photoemission on oxides and GaN: 7% off on average (our mark is 10%), and 3 are too large in size; the changes between them are 71% off (mark 50%), and 24 of 27 go the right way. This missed our marks.", "A search with twice the effort, from another seed, found a lower form, by over 0.05 eV a cell, in 3 of 35 of the dopants' depths that keep their phase. The largest gain was 1.05 eV a cell, or 70% of their mean solution energy.", "In PBEsol, Quantum ESPRESSO's energies for each area differ from VASP's by 1.1% on average, in 82 of our bare films.", "On average over the 319 of our bare ZrO2 films that had both, one-shot HSE06 differs from self-consistent HSE06 by 0.2% in the energy for each area, +0.05 eV (+0.6%) in the ionisation energy and +0.12 eV (+2.4%) in the gap.", "A dopant's own empty level may be further off. One-shot gaps are wider than self-consistent ones by 10% in TiO2, 32% in CeO2, and within 5% of them in our other compounds that had both.", "A doped film often has several nearly tied forms, and which is lowest can change the vacuum's step by 1 eV, or as much as its whole size."], "doubts": ["Some of these results are doubtful; see the notes after them."], "thickness_at_the_crystal's_density_nm": 1.77, "segregation_energy_eV_per_In": {"about": "The film's energy with the dopants there, over that with them in its middle.", "in the top layer": {"r²SCAN+rVV10": -0.578, "r²SCAN": -0.568, "PBEsol": -0.585, "LDA": -0.607, "one-shot HSE06": -0.594, "methods_agree_on_the_sign": "yes"}, "in the second layer": {"r²SCAN+rVV10": -0.429, "r²SCAN": -0.422, "PBEsol": -0.401, "LDA": -0.418, "one-shot HSE06": -0.423, "methods_agree_on_the_sign": "yes"}}, "about_the_edges": "Against the vacuum beside each face. The film's own edges are its last filled and first empty levels, wherever in the film they lie.", "the_undoped_film's_own_edges_eV": {"r²SCAN+rVV10": {"top": {"ionisation_energy": 7.14, "electron_affinity": 2.93}, "bottom": {"ionisation_energy": 7.14, "electron_affinity": 2.93}, "gap": 4.21}, "one-shot HSE06": {"top": {"ionisation_energy": 7.88, "electron_affinity": 2.45}, "bottom": {"ionisation_energy": 7.88, "electron_affinity": 2.45}, "gap": 5.44}}, "about_the_sites": "Coordinations are Hoppe's effective ones, with their weighted bond lengths, and charges are Bader's. A vacancy's place is the undoped film's O site that is left over when the others are paired with the doped film's anions. Those often move so that two or more sites share the vacancy, and another of them, a few Å away, could then as well have been given.", "with_the_dopants": {"in the top layer": {"search": "PET-MAD relaxed 804 starts, of which 130 left the phase, and r²SCAN+rVV10 relaxed 4. Of PET-MAD's starts, 8 came from the forms that like dopants or hosts take. The others ended +0.00, +0.06 and +0.18 (out of the phase) eV from this one.", "r²SCAN+rVV10_change_in_the_bonds_far_from_them_A": 0.01, "that_change_in_each_layer_from_the_top_A": [0.53, 0.26, 0.08, 0.02, 0.01, 0.01], "solution_energy_eV_per_In": {"r²SCAN+rVV10": 0.139, "r²SCAN": 0.095, "PBEsol": 0.091, "LDA": 0.173, "one-shot HSE06": 0.03, "methods_agree_on_the_sign": "too close to tell"}, "change_from_the_undoped_film_in_the_top's_vacuum_over_the_bottom's_eV": {"r²SCAN+rVV10": -0.09, "r²SCAN": -0.09, "PBEsol": -0.09, "LDA": -0.08}, "the_film's_own_edges_eV": {"r²SCAN+rVV10": {"top": {"ionisation_energy": 6.91, "electron_affinity": 3.02}, "bottom": {"ionisation_energy": 7.0, "electron_affinity": 3.11}, "gap": 3.89}, "one-shot HSE06": {"top": {"ionisation_energy": 7.66, "electron_affinity": 2.74}, "bottom": {"ionisation_energy": 7.75, "electron_affinity": 2.83}, "gap": 4.92}}, "r²SCAN+rVV10_sites": [{"what": "In", "depth_under_the_top_layer_A": -0.17, "coordination": 5.0, "bond_A": 2.159, "bader_charge_e": 1.95}, {"what": "In", "depth_under_the_top_layer_A": -0.12, "distances_to_those_before_A": [3.52], "coordination": 4.9, "bond_A": 2.178, "bader_charge_e": 1.93}, {"what": "O vacancy", "depth_under_the_top_layer_A": 0.74, "distances_to_those_before_A": [2.26, 2.52]}]}, "in the second layer": {"search": "PET-MAD relaxed 832 starts, of which 104 left the phase, and r²SCAN+rVV10 relaxed 3. Of PET-MAD's starts, 10 came from the forms that like dopants or hosts take. The others ended +0.00 and +0.05 eV from this one.", "r²SCAN+rVV10_change_in_the_bonds_far_from_them_A": 0.03, "that_change_in_each_layer_from_the_top_A": [0.52, 0.33, 0.1, 0.03, 0.02, 0.06], "solution_energy_eV_per_In": {"r²SCAN+rVV10": 0.288, "r²SCAN": 0.241, "PBEsol": 0.275, "LDA": 0.363, "one-shot HSE06": 0.2, "methods_agree_on_the_sign": "yes"}, "change_from_the_undoped_film_in_the_top's_vacuum_over_the_bottom's_eV": {"r²SCAN+rVV10": -0.91, "r²SCAN": -0.9, "PBEsol": -0.83, "LDA": -0.83}, "the_film's_own_edges_eV": {"r²SCAN+rVV10": {"top": {"ionisation_energy": 6.24, "electron_affinity": 2.25}, "bottom": {"ionisation_energy": 7.15, "electron_affinity": 3.16}, "gap": 3.99}, "one-shot HSE06": {"top": {"ionisation_energy": 6.99, "electron_affinity": 1.93}, "bottom": {"ionisation_energy": 7.89, "electron_affinity": 2.84}, "gap": 5.05}}, "r²SCAN+rVV10_sites": [{"what": "In", "depth_under_the_top_layer_A": 2.89, "coordination": 6.1, "bond_A": 2.209, "bader_charge_e": 2.01}, {"what": "In", "depth_under_the_top_layer_A": 2.9, "distances_to_those_before_A": [3.6], "coordination": 6.4, "bond_A": 2.213, "bader_charge_e": 2.02}, {"what": "O vacancy", "depth_under_the_top_layer_A": 0.69, "distances_to_those_before_A": [4.09, 4.2]}]}, "in the middle": {"search": "PET-MAD relaxed 929 starts, of which 795 left the phase, and r²SCAN+rVV10 relaxed 4. Of PET-MAD's starts, 11 came from the forms that like dopants or hosts take. The others ended -0.53 (out of the phase), +0.07 and +0.26 eV from this one.", "r²SCAN+rVV10_change_in_the_bonds_far_from_them_A": 0.15, "that_change_in_each_layer_from_the_top_A": [0.05, 0.03, 0.11, 0.36, 0.53, 0.38], "solution_energy_eV_per_In": {"r²SCAN+rVV10": 0.716, "r²SCAN": 0.664, "PBEsol": 0.676, "LDA": 0.78, "one-shot HSE06": 0.624, "methods_agree_on_the_sign": "yes"}, "change_from_the_undoped_film_in_the_top's_vacuum_over_the_bottom's_eV": {"r²SCAN+rVV10": 0.32, "r²SCAN": 0.32, "PBEsol": 0.29, "LDA": 0.29}, "the_film's_own_edges_eV": {"r²SCAN+rVV10": {"top": {"ionisation_energy": 7.15, "electron_affinity": 3.14}, "bottom": {"ionisation_energy": 6.83, "electron_affinity": 2.82}, "gap": 4.02}, "one-shot HSE06": {"top": {"ionisation_energy": 7.9, "electron_affinity": 2.78}, "bottom": {"ionisation_energy": 7.58, "electron_affinity": 2.46}, "gap": 5.12}}, "r²SCAN+rVV10_sites": [{"what": "In", "depth_under_the_top_layer_A": 8.87, "coordination": 6.1, "bond_A": 2.213, "bader_charge_e": 2.01}, {"what": "In", "depth_under_the_top_layer_A": 8.92, "distances_to_those_before_A": [3.63], "coordination": 6.1, "bond_A": 2.213, "bader_charge_e": 2.0}, {"what": "O vacancy", "depth_under_the_top_layer_A": 11.18, "distances_to_those_before_A": [4.15, 4.21]}]}}, "r²SCAN+rVV10_structure_with_the_dopants_in_the_top_layer": {"cell_A": [[7.189, 0.0, 0.0], [3.595, 6.325, 0.0], [0.0, 0.0, 30.5]], "fractional_positions": {"O": "0.5961 0.2751 0.7711; 0.1913 0.1402 0.7664; 0.1235 0.7537 0.7637; 0.6154 0.7725 0.7601; 0.7849 0.9561 0.7174; 0.8208 0.4101 0.7160; 0.2577 0.4091 0.7134; 0.4121 0.6531 0.6786; 0.4597 0.0488 0.6713; 0.9219 0.6389 0.6690; 0.9781 0.0706 0.6630; 0.5975 0.2939 0.6319; 0.1092 0.2945 0.6241; 0.1360 0.7308 0.6148; 0.6213 0.7211 0.6146; 0.7612 0.9623 0.5775; 0.2681 0.9560 0.5736; 0.8057 0.3811 0.5674; 0.3089 0.3900 0.5665; 0.9394 0.6170 0.5288; 0.4425 0.6156 0.5268; 0.4755 0.0497 0.5176; 0.9668 0.0473 0.5173; 0.1066 0.2793 0.4795; 0.6077 0.2787 0.4782; 0.1438 0.7080 0.4697; 0.6441 0.7108 0.4692; 0.2785 0.9389 0.4308; 0.7794 0.9389 0.4304; 0.8111 0.3741 0.4207; 0.3091 0.3733 0.4207; 0.4471 0.5999 0.3817; 0.9470 0.5998 0.3816; 0.4795 0.0372 0.3729; 0.9797 0.0380 0.3728; 0.6174 0.2631 0.3326; 0.1175 0.2636 0.3325; 0.1450 0.7032 0.3243; 0.6445 0.7031 0.3242; 0.7828 0.9255 0.2865; 0.2822 0.9262 0.2864; 0.8181 0.3624 0.2783; 0.3182 0.3630 0.2782; 0.9541 0.5873 0.2356; 0.4538 0.5884 0.2355; 0.4759 0.0352 0.2289; 0.9746 0.0348 0.2289", "In": "0.9372 0.1051 0.7491; 0.4566 0.5921 0.7474", "Zr": "0.4585 0.1083 0.7421; 0.9330 0.6383 0.7355; 0.7942 0.4246 0.6486; 0.2764 0.4407 0.6470; 0.7826 0.9471 0.6453; 0.2899 0.9221 0.6405; 0.1210 0.2599 0.5477; 0.6215 0.7532 0.5477; 0.1249 0.7520 0.5464; 0.6235 0.2525 0.5455; 0.4607 0.5770 0.4500; 0.4602 0.0769 0.4498; 0.9610 0.5742 0.4498; 0.9591 0.0779 0.4496; 0.7988 0.8994 0.3540; 0.2989 0.8992 0.3538; 0.2967 0.4048 0.3522; 0.7966 0.4049 0.3520; 0.1405 0.2237 0.2597; 0.6412 0.2216 0.2596; 0.1281 0.7379 0.2558; 0.6278 0.7378 0.2558"}}, "notes_on_the_results": {"doubts": ["The film with the dopants in the middle is only metastable. Another, in which the bonds far from them change by 0.44 Å, lies 0.53 eV a cell lower in r²SCAN+rVV10. No barrier towards the lower film was calculated, so this one may only rest on a shoulder on the way there.", "With the dopants in the middle, the bonds of a face's layer change by 0.38 Å, though the film passes our mark, so the values that count from it include that rearrangement.", "The undoped film may have such a lower form too, whether or not its own record has found one, so this doesn't show that the dopants cause it."]}, "run_times": ["a crystal's r²SCAN+rVV10 relaxation in VASP, with steps from PET-MAD, 2 runs (12 atoms): 274 to 305 s each on 16 vCPUs (AMD EPYC).", "a search of the faces with the learned potential PET-MAD, 2 runs (72 atoms): 197 to 273 s each on 16 vCPUs (Intel Xeon).", "a film's r²SCAN+rVV10 relaxation in VASP, with steps from PET-MAD, 24 runs (71 to 72 atoms): 938 to 5,082 s each on 16 vCPUs (AMD EPYC, Intel Xeon).", "a search of the dopants' sites with the learned potential PET-MAD, 12 runs (71 atoms): 410 to 731 s each on 32 vCPUs (AMD EPYC, Intel Xeon).", "a search of the dopants' sites with the learned potential PET-MAD, 5 runs (71 atoms): 84 to 162 s each on 8 vCPUs (AMD EPYC, Intel Xeon).", "a film's single points in VASP, in r²SCAN+rVV10, r²SCAN, PBEsol and the LDA, with Bader's charges by critic2, 4 runs (71 to 72 atoms): 1,569 to 2,634 s each on 16 vCPUs (AMD EPYC, Intel Xeon).", "a film's one-shot HSE06 single point in VASP, after one in r²SCAN+rVV10, 4 runs (71 to 72 atoms): 1,320 to 6,256 s each on 32 vCPUs (AMD EPYC).", "a crystal's single points in VASP, in r²SCAN+rVV10, r²SCAN, PBEsol and the LDA, with Bader's charges by critic2 (12 atoms): 263 s on 8 vCPUs (AMD EPYC).", "a crystal's one-shot HSE06 single point in VASP, after one in r²SCAN+rVV10, 2 runs (12 atoms): 197 to 312 s each on 8 vCPUs (AMD EPYC).", "a crystal's r²SCAN+rVV10 relaxation in VASP, with steps from PET-MAD (40 atoms): 2,114 s on 32 vCPUs (Intel Xeon).", "a crystal's single points in VASP, in r²SCAN+rVV10, r²SCAN, PBEsol and the LDA, with Bader's charges by critic2 (40 atoms): 1,266 s on 32 vCPUs (AMD EPYC).", "a crystal's one-shot HSE06 single point in VASP, after one in r²SCAN+rVV10 (40 atoms): 1,296 s on 16 vCPUs (AMD EPYC).", "a crystal's single points in VASP, in r²SCAN+rVV10, r²SCAN, PBEsol and the LDA, with Bader's charges by critic2 (12 atoms): 179 s on 16 vCPUs (AMD EPYC)."]}